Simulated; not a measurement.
{"formula": "MnPdTe4", "space_group": "P2/m", "property": "magnetic ground state among collinear orders", "method": {"name": "r²SCAN+rVV10", "program": "dft", "known_error": "On metals of V to Ni other than oxides and halides in our tests, it told rightly whether a magnet has a net moment or is an antiferromagnet in 82 of 96, made strong magnets' net moments 14% too large on average, and gave moments to 13 of 22 that have no magnetic order. Its competing phases and elements may have used any of our builds. Put on one zero, their energies agreed within 0.13 meV per atom in nine of ten, but about one magnetic run in fifty ended in another state."}, "notes": ["The moments are spins alone, and a site's is that within a sphere whose radius is about 0.4 of its atom's shortest bond.", "A label such as Te1 counts that element's sites, in the structure's order.", "The values with spin–orbit coupling rest on a further run, with no atom moved and the spins started along c. All the others leave it out.", "The polarisation is averaged over about 0.1 eV.", "Moments that are too large can reverse the polarisation's sign, as they do in iron.", "In our tests, without rVV10, r²SCAN made most magnetic metals' net moments too large, a few by over half. A weak moment can be several times too large, and even a large one may not be real."], "caution": "Some of these results are doubtful; see the notes after them.", "structure": {"cell": {"a": 5.507, "b": 4.013, "c": 6.917, "beta": 89.98}, "sites": [["Mn", "1a", 0, 0, 0], ["Pd", "1f", 0, 0.5, 0.5], ["Te", "2m", 0.2545, 0, 0.3368], ["Te", "2n", 0.266, 0.5, 0.834]], "relaxed_in": "r²SCAN+rVV10", "starting_structure": "a calculated one from the Alexandria database"}, "values": {"magnetic_order": "ferromagnetic", "kind_of_order_is_decided_in_this_method": true, "net_moment_μB_per_formula_unit": 3.39, "magnetisation_T": 0.26, "site_moments_μB": {"Mn": 3.73, "Pd": 0.05, "Te1": -0.07, "Te2": -0.11}, "spin_polarisation_at_fermi_level_percent": 50, "with_spin_orbit": {"sizes_of_spin_moments_μB": {"Mn": 3.73}, "net_spin_moment_μB_per_formula_unit": 3.35}, "without_it_on_the_same_k_points": {"sizes_of_spin_moments_μB": {"Mn": 3.72}, "net_spin_moment_μB_per_formula_unit": 3.27}, "list_of_orders": [{"order": "parallel spins", "energy_meV_per_magnetic_atom": 0}, {"order": "spins opposed in none of the Mn–Mn pairs at 4.01 Å, none at 5.51 Å and half at 6.93 Å", "energy_meV_per_magnetic_atom": 8.9}, {"order": "spins opposed in none of the Mn–Mn pairs at 4.01 Å, all at 5.51 Å and none at 6.93 Å", "energy_meV_per_magnetic_atom": 22}, {"order": "spins opposed in none of the Mn–Mn pairs at 4.01 Å, none at 5.51 Å and all at 6.93 Å", "energy_meV_per_magnetic_atom": 22}, {"order": "spins opposed in all of the Mn–Mn pairs at 4.01 Å, none at 5.51 Å and none at 6.93 Å", "energy_meV_per_magnetic_atom": 31}]}, "ground_state": {"method": "r²SCAN+rVV10", "program": "dft", "energy_above_hull_meV_per_atom": 25}, "notes_on_the_results": {"notes": ["By their coarse meshes of k-points, the list's energies can be several meV off.", "This is the lowest state found from nine collinear starts. The list's distances and energies, per Mn, are from rougher runs with fewer k-points, on the structure relaxed from parallel spins. With the two compared states relaxed and with the full k-points, the best other state of short period (spins opposed in none of the pairs at 4.01 Å, all at 5.51 Å and none at 6.93 Å) lies 15.2 meV per Mn higher. An order that turns over less often, as with two layers up and two down, or unevenly, as with one spin in four, lies closer to parallel spins, at +7.5 meV per Mn with the full k-points, but isn't counted as the best other state. The list leaves out further states, from +26 up."]}}